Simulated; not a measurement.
{"formula": "SeO2", "space_group": "Pmc2_1", "property": "large polarons", "method": {"name": "r²SCAN+rVV10, by Fröhlich's model and Feynman's solution of it, from the band masses, the Born charges and the vibrations at Γ, with the response to a field in r²SCAN", "program": "dft", "known_error": "In our tests on six simple semiconductors and halides, the electrons' coupling lay within 20% of the value that follows from measurements in five (listed by Devreese, arXiv:cond-mat/0004497) and was half of it in CuCl (whose measured phonon we took from memory), and holes, edges of d or f bands and compounds of Pb, Bi or Po weren't tested."}, "notes": ["Spin–orbit coupling is left out. Where an edge is made of the levels of Se, other than s levels, it can change that carrier's mass severalfold, and the other values change with the mass.", "Masses are in electron masses, at the polar phonons' energy from each band edge, and α is the Fröhlich coupling. The model leaves out short-range forces, which can trap a carrier whatever its α.", "Here k is in the reciprocal vectors of the cell that is given.", "The remaining notes are on the crystal's structure and ground state.", "The gap in r²SCAN+rVV10 is typically 20 to 30% too narrow, by our tests."], "caution": "Some of these results are doubtful; see the notes after them.", "values": {"electron_frohlich_coupling": 2.62, "electron_polaron_binding_meV": 160, "electron_polaron_mass_m_e": 2.1, "hole_frohlich_coupling": 4.17, "hole_polaron_binding_meV": 269, "hole_polaron_mass_m_e": 13, "mean_longitudinal_polar_phonon_meV": 60}, "structure": {"cell": {"a": 5.081, "b": 4.497, "c": 14.603}, "sites": [["Se", "2a", 0, 0.0251, 0], ["Se", "2a", 0, 0.4576, 0.2522], ["Se", "2b", 0.5, 0.1651, 0.6892], ["Se", "2b", 0.5, 0.4122, 0.9418], ["O", "2a", 0, 0.1024, 0.2322], ["O", "2a", 0, 0.3265, 0.474], ["O", "2b", 0.5, 0.0255, 0.5863], ["O", "2b", 0.5, 0.4429, 0.3397], ["O", "4c", 0.2489, 0.4408, 0.669], ["O", "4c", 0.2501, 0.1365, 0.9195]], "relaxed_in": "r²SCAN+rVV10", "starting_structure": "a calculated one from the Materials Project"}, "ground_state": {"method": "r²SCAN+rVV10", "program": "dft", "energy_above_hull_meV_per_atom": 5, "magnetic_order": "none"}, "notes_on_the_results": {"notes": ["ε∞ is 3.98 and ε₀ is 10.2, and 1/ε∞ − 1/ε₀, as a mean over directions, is 0.145. The longitudinal polar modes that screen most lie between 37 and 113 meV. One mean stands for them only roughly.", "Electrons, at a point near k = (0, 0.05, 0): the conductivity mass is 1.0, and α uses ⟨√m⟩² = 1.4. Summed over the polar modes, α is 2.62, and with a mean phonon of 59 meV the length √(ħ/2mω) is 6.9 Å. The polaron is bound by 160 meV, and its mass is 2.1. With the band's anisotropy, the coupling adds to the polaron's mass, to first order, as α = 3.67 would in a round band. By direction and band, the masses run from about 0.45 to 5.5 or more, so one mass stands for them only roughly. Another valley at the zone-boundary point k = (0, 0.5, 0), 0.12 eV further from the gap, is left out.", "Holes, at a point near k = (0.5, 0.14, 0): the conductivity mass is 4.6, and α uses ⟨√m⟩² = 3.4. Summed over the polar modes, α is 4.17, and with a mean phonon of 61 meV the length √(ħ/2mω) is 4.3 Å. The polaron is bound by 269 meV, and its mass is 13. So heavy a carrier, with so short a length, may really be a small polaron, which this model doesn't describe.", "Each band within 0.12 eV of an edge is calculated out to 0.4 Å⁻¹ from it, and interpolated smoothly between the calculated directions. The conductivity mass is from the carriers' mean squared speed in those bands, by Boltzmann's weights. Their kT is set to two fifths of the phonons' energy, so that a parabolic band's current would be carried at that energy.", "For the coupling and the range of masses, a band is taken as a parabola in each direction, which understates α and the polaron's mass where it flattens further out. Where it doesn't reach the phonons' energy, the parabola is fitted where it comes nearest to that, and is rough. In the coupling, a split-off band counts by its Boltzmann factor at 300 K, or is left out if it's over 0.04 eV away and flat in some direction. A polaron's mass is the conductivity mass times the factor that Feynman's whole solution gives for the ellipsoid that best fits its band.", "The remaining notes are on the crystal's structure and ground state.", "The crystal lies 5 meV per atom above another structure of this formula, a measured one (COD 9008418) in space group P4_2/mbc."]}, "run_times": {"this_property": ["r²SCAN+rVV10 finite-difference Γ-point phonons with their ground state (24 atoms, 32 k-points): 20 min on 16 vCPUs (AMD EPYC).", "r²SCAN DFPT permittivity and Born charges with their ground state (24 atoms, 32 k-points, 128-point k-mesh for the field's response in a reduced basis): 3.1 min on 16 vCPUs (AMD EPYC).", "r²SCAN+rVV10 single point with band energies, 5 runs (24 atoms, 32 k-points): from 10 s (bands at 11 k-points) to 64 s (bands at 99 k-points) on 16 vCPUs, summing to 2.8 min.", "r²SCAN+rVV10 single point with band energies, 2 runs (24 atoms, 32 k-points, bands at 1 k-point): 23 to 24 s each on 4 vCPUs (AMD EPYC).", "Together these used 7.1 vCPU-hours."]}}